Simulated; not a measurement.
{"formula": "ZrCrCo", "space_group": "Amm2", "property": "relaxed structure and formation energy", "method": {"name": "r²SCAN", "program": "dft", "known_error": "On magnetic metals in our tests, it missed measured formation enthalpies by 0.08 eV per atom and volumes by 2% on average. Its competing phases and elements may have used any of our builds. Put on one zero, their energies agreed within 0.13 meV per atom in nine of ten, but about one magnetic run in fifty ended in another state."}, "notes": ["A learned potential took the relaxation's first steps, and DFT finished it. No distortion of lower symmetry was looked for, except any that an order of spins or orbitals brings, so the crystal may be unstable against one.", "The hull is built from a list of measured and predicted phases of these elements, in the same method. Most of those were relaxed by a learned potential and then loosely by DFT, which in a few left the potential's cell as it was.", "In our tests the cohesive energies of 22 transition metals missed by 0.4 eV per atom on average, and a compound carries its elements' errors in proportion.", "The states at the Fermi level are averaged over about 0.1 eV.", "A label such as Zr1 counts that element's sites, in the structure's order.", "r²SCAN puts the magnetic metals Cr, Fe and Co too low in energy beside many of their compounds, so one that has been made can seem unstable, most of all where that element is among its competing phases. In our tests, the formation energies of CoSb, Co₂P, Zr₂Co, HfCo₂, FeGe, FeSi and Cr₃Si lay about 0.1 to 0.2 eV per atom above measured ones, but those of Pt's alloys with Cr or Fe (CrPt₃, FePt, FePt₃ and Fe₃Pt) lay about as far below.", "r²SCAN can give a metal moments that are too large, or that the real one lacks, and can choose the wrong order."], "caution": "Some of these results are doubtful; see the notes after them.", "values": {"formation_energy_eV_per_atom": -0.033, "energy_above_hull_meV_per_atom": 178, "cohesive_energy_eV_per_atom": 4.67, "band_gap_eV": 0.0, "states_at_fermi_level_per_eV_per_atom": 0.81, "unenhanced_sommerfeld_coefficient_mJ_per_K2_per_mol_of_atoms": 1.91, "density_g_per_cm3": 7.37, "volume_Å3_per_atom": 15.19, "magnetic_order": "ferrimagnetic", "kind_of_order_is_decided_in_this_method": true, "net_moment_μB_per_formula_unit": 2.27, "dimensions_of_bonding": 3, "is_polar": true, "nearest_neighbours_Å": {"Cr–Cr": 2.42, "Co–Co": 2.44, "Cr–Co": 2.52, "Zr–Co": 2.89, "Zr–Cr": 2.89}, "neighbours": {"Zr1": "5 Co (2 at 2.89, 2 at 2.90 and 1 at 3.09 Å), 7 Cr at 2.93 to 3.05 Å and 4 Zr (2 at 3.07, 1 at 3.12 and 1 at 3.20 Å)", "Zr2": "5 Cr (2 at 2.89, 2 at 2.97 and 1 at 3.01 Å), 7 Co at 2.93 to 3.03 Å and 4 Zr (1 at 3.03, 2 at 3.07 and 1 at 3.12 Å)", "Cr1": "4 Cr (2 at 2.55 and 2 at 2.57 Å), 2 Co at 2.57 Å and 6 Zr (4 at 2.93 and 2 at 3.01 Å) [icosahedron]", "Cr2": "6 Co (2 at 2.52, 2 at 2.55 and 2 at 2.57 Å) and 6 Zr (4 at 2.89 and 2 at 2.96 Å) [icosahedron]", "Cr3": "4 Cr at 2.42 to 2.57 Å, 2 Co at 2.56 Å and 6 Zr (2 at 2.97, 2 at 2.99 and 2 at 3.05 Å) [icosahedron]", "Co1": "2 Co at 2.48 Å, 4 Cr (1 at 2.52, 2 at 2.56 and 1 at 2.57 Å) and 6 Zr at 2.90 to 3.09 Å [icosahedron]", "Co2": "4 Co (1 at 2.44, 1 at 2.47 and 2 at 2.48 Å), 2 Cr at 2.55 and 2.57 Å and 6 Zr (2 at 2.89, 2 at 2.97 and 2 at 2.99 Å) [icosahedron]"}, "lowest_mixture_of_other_formulas": [{"formula": "ZrCo", "space_group": "Pm-3m", "share_of_atoms": 0.667, "formation_energy_eV_per_atom": -0.318, "structure_is_from": "the Materials Project"}, {"formula": "Cr", "share_of_atoms": 0.333}], "energy_above_that_mixture_meV_per_atom": 178}, "structure": {"cell": {"a": 8.249, "b": 4.915, "c": 8.991}, "sites": [["Zr", "4c", 0.194, 0, 0], ["Zr", "4c", 0.3161, 0, 0.3288], ["Cr", "2a", 0, 0, 0.4966], ["Cr", "2b", 0.5, 0, 0.8278], ["Cr", "4d", 0, 0.2459, 0.2465], ["Co", "4c", 0.2545, 0, 0.6612], ["Co", "4e", 0.5, 0.2487, 0.0797]], "relaxed_in": "r²SCAN", "before_relaxation": {"source": "a calculated one from the Materials Project", "space_group": "Amm2", "cell": {"a": 8.312, "b": 5, "c": 8.367}, "sites": [["Zr", "4c", 0.1894, 0, 0], ["Zr", "4c", 0.3164, 0, 0.3341], ["Cr", "2a", 0, 0, 0.4941], ["Cr", "2b", 0.5, 0, 0.8232], ["Cr", "4d", 0, 0.248, 0.2503], ["Co", "4c", 0.2566, 0, 0.6702], ["Co", "4e", 0.5, 0.2466, 0.0722]]}}, "notes_on_the_results": {"notes": ["The formation energy is relative to ω-Zr (lower in r²SCAN than its usual form), antiferromagnetic bcc Cr and ferromagnetic fcc Co (lower in r²SCAN than its usual form).", "Another structure of this formula, one from the Materials Project in space group Amm2 too, lies 4 meV per atom above the crystal, which counts as a tie, and its volume is about 2% smaller.", "A non-collinear magnetic order, of which none was calculated, is likely to be lower.", "In its magnetic order, a distortion strains the crystal by up to 2.1% and shifts atoms by up to 0.05 Å, which is averaged out in the structure that is given."]}, "run_times": {"relaxation_and_ground_state": ["The learned potential PET-OMat, first guess at the structure, which DFT may not use (12 atoms): 14 s on 4 vCPUs (AMD EPYC).", "r²SCAN single point, 2 runs (12 atoms, 48 k-points, spin-polarised): 1.9 to 3.6 min each on 4 vCPUs (AMD EPYC).", "r²SCAN single point, 5 runs (12 atoms, 256 k-points, spin-polarised, light settings): 49 s to 4.2 min each on 16 vCPUs (AMD EPYC), summing to 14 min.", "r²SCAN relaxation, 10 runs: from 37 s (12 atoms, 240 k-points, spin-polarised, 7 steps) to 82 s (12 atoms, 240 k-points, spin-polarised, 11 steps) on 16 vCPUs, summing to 10 min.", "r²SCAN single point (12 atoms, 256 k-points, light settings): 19 s on 4 vCPUs (AMD EPYC).", "r²SCAN single point, 92 runs (spin-polarised): from 11 s to 5.0 min (both of those: 12 atoms, 256 k-points, light settings) on 16 vCPUs, summing to 67 min.", "r²SCAN single point with band energies (12 atoms, 480 k-points, bands at 378 k-points, spin-polarised): 1.8 min on 16 vCPUs (AMD EPYC).", "Together these used 25 vCPU-hours."]}}